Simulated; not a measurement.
{"formula": "Cs5SbSe4Cl2", "space_group": "Amm2", "property": "relaxed structure and formation energy", "method": {"name": "r²SCAN+rVV10", "program": "dft"}, "notes": ["A learned potential took the relaxation's first steps, and DFT finished it. No distortion of lower symmetry was looked for, except any that an order of spins or orbitals brings, so the crystal may be unstable against one.", "The values with spin–orbit coupling rest on a further run, with no atom moved. All the others leave it out.", "The hull is built from a list of measured and predicted phases of these elements, in the same method. Most of those were relaxed by a learned potential and then loosely by DFT, which in a few left the potential's cell as it was.", "A label such as Cs1 counts that element's sites, in the structure's order.", "The formation energy is relative to bcc Cs, rhombohedral Sb, trigonal Se and Cl₂ molecules.", "Our list of phases has no other structure of this formula, so none was compared.", "The gap in r²SCAN+rVV10 is typically 20 to 30% too narrow, by our tests."], "structure": {"cell": {"a": 10.716, "b": 11.372, "c": 8.364}, "sites": [["Cs", "2a", 0, 0, 0], ["Cs", "8f", 0.2506, 0.1889, 0.4985], ["Sb", "2b", 0.5, 0, 0.0291], ["Se", "4c", 0.3096, 0, 0.8584], ["Se", "4e", 0.5, 0.1753, 0.2043], ["Cl", "4d", 0, 0.2434, 0.2487]], "relaxed_in": "r²SCAN+rVV10", "before_relaxation": {"source": "a calculated one from the Alexandria database", "space_group": "Amm2", "cell": {"a": 10.699, "b": 12.246, "c": 8.612}, "sites": [["Cs", "2a", 0, 0, 0], ["Cs", "8f", 0.2525, 0.1962, 0.4907], ["Sb", "2b", 0.5, 0, 0.0121], ["Se", "4c", 0.3081, 0, 0.8424], ["Se", "4e", 0.5, 0.1637, 0.1874], ["Cl", "4d", 0, 0.2299, 0.2371]]}}, "values": {"formation_energy_eV_per_atom": -1.428, "energy_above_hull_meV_per_atom": 76, "cohesive_energy_eV_per_atom": 3.1, "band_gap_eV": 2.01, "gap_is_direct": true, "least_direct_gap_eV": 2.01, "density_g_per_cm3": 3.82, "volume_Å3_per_atom": 42.47, "magnetic_order": "none", "formation_energy_with_spin_orbit_eV_per_atom": -1.428, "band_gap_with_spin_orbit_eV": 1.99, "least_direct_gap_with_spin_orbit_eV": 1.99, "dimensions_of_bonding": 3, "is_polar": true, "nearest_neighbours_Å": {"Sb–Se": 2.47, "Cs–Cl": 3.46}, "neighbours": {"Cs1": "4 Cl (2 at 3.46 and 2 at 3.60 Å) and 2 Se at 3.52 Å", "Cs2": "2 Cl at 3.46 and 3.49 Å and 4 Se at 3.53 to 3.78 Å", "Sb": "4 Se (2 at 2.47 and 2 at 2.49 Å) [SbSe₄ tetrahedron]", "Se1": "1 Sb at 2.49 Å and 5 Cs (1 at 3.52, 2 at 3.75 and 2 at 3.78 Å)", "Se2": "1 Sb at 2.47 Å and 4 Cs (2 at 3.53 and 2 at 3.64 Å)", "Cl": "6 Cs (3 at 3.46, 2 at 3.49 and 1 at 3.60 Å)"}, "lowest_mixture_of_other_formulas": [{"formula": "Cs3SbSe4", "space_group": "Pnma", "share_of_atoms": 0.667, "formation_energy_eV_per_atom": -1.086, "structure_is_from": "the Materials Project"}, {"formula": "CsCl", "space_group": "Pm-3m", "share_of_atoms": 0.333, "formation_energy_eV_per_atom": -2.341, "structure_is_from": "the Materials Project"}], "energy_above_that_mixture_meV_per_atom": 76}, "notes_on_the_results": {"notes": ["No moments survive from a start with parallel spins.", "The band gap is direct, at the zone-boundary point k = (0, 1, 0). Here k is in the reciprocal axes of the conventional cell."], "on_the_method": {"known_error": "On compounds with a large volume per atom in our tests, it missed measured formation enthalpies by 0.06 eV per atom and volumes by 1.7% on average. Its competing phases and elements may have used any of our builds. Put on one zero, their energies agreed within 0.13 meV per atom in nine of ten, but about one magnetic run in fifty ended in another state."}}, "run_times": {"relaxation_and_ground_state": ["The learned potential PET-MAD, first guess at the structure, which DFT may not use (12 atoms): 23 s on 4 vCPUs (Intel Xeon).", "r²SCAN+rVV10 single point, 2 runs (12 atoms): 19 s (16 k-points) and 44 s (24 k-points, spin-polarised) on 4 vCPUs (Intel Xeon).", "r²SCAN+rVV10 relaxation, 2 runs (12 atoms): 8 s (24 k-points, 7 steps) and 14 s (96 k-points, 2 steps) on 16 vCPUs.", "r²SCAN+rVV10 single point with band energies (12 atoms, 24 k-points, bands at 42 k-points): 7 s on 16 vCPUs (AMD EPYC).", "r²SCAN+rVV10 single point with band energies (12 atoms, 24 k-points, bands at 4 k-points): 28 s on 4 vCPUs (Intel Xeon).", "r²SCAN+rVV10+SOC single point with band energies (12 atoms, 16 k-points, bands at 8 k-points): 27 s on 16 vCPUs (Intel Xeon).", "Together these used 23 vCPU-minutes."]}}